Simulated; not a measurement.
{"formula": "Mg8Pd2In", "space_group": "C2/m", "property": "optical response and colour of a metal", "method": {"name": "r²SCAN", "program": "dft", "known_error": "In our tests on 21 metals, its reflectance near 633 nm missed the measured one by 4 percentage points in the median, but by 19 to 28 in copper, TiN and AuAl₂, and in an earlier test by 38 in VN."}, "notes": ["The spectrum is that of independent particles, without local fields or spin–orbit coupling. The free electrons' damping isn't calculated, but taken as 0.1 eV. The transitions between bands are smeared by 0.1 eV, and their lifetimes, which would smooth peaks and dips, are left out.", "A reflectance is a flat surface's at normal incidence, and the colour is that of its mirror reflection in daylight. They and ε are means over polarisations. The film is free-standing and has that mean ε, and the sunlight is AM1.5G. The sphere is far smaller than the wavelength, and a value for a range is a mean over photon energy.", "The lowest plasmon is taken as the first energy at which ε₁ rises through zero with an ε₂ under 2, or under 5 if that zero is sharp. The strongest peak of energy loss can lie far higher. Over 8 eV ε₁ often grazes zero, so the plasmon can be many eV wide, and another zero could have counted. Its energy hasn't been tested against measurement."], "structure": {"cell": {"a": 8.12, "b": 12.018, "c": 4.925, "beta": 103.81}, "sites": [["Mg", "4g", 0, 0.2497, 0], ["Mg", "4i", 0.3828, 0, 0.1929], ["Mg", "8j", 0.1934, 0.1316, 0.578], ["Pd", "4h", 0, 0.3187, 0.5], ["In", "2a", 0, 0, 0]], "relaxed_in": "r²SCAN", "starting_structure": "a calculated one from the Alexandria database"}, "values": {"unscreened_plasma_energy_of_free_electrons_eV": 5.34, "least_unscreened_plasma_energy_over_polarisations_eV": 4.98, "polarisation_of_plasmon_and_onset": "in the direction in which the crystal conducts best", "lowest_plasmon_eV": 10.23, "interband_onset_eV": null, "reflectance_percent": {"450 nm": 83, "550 nm": 84, "633 nm": 83, "650 nm": 83}, "permittivity_at_633_nm": {"ε1": -26, "ε2": 15}, "interband_ε2": {"0.5 eV": 111, "0.75 eV": 83, "1 eV": 66, "1.25 eV": 43, "1.5 eV": 31, "2 eV": 14, "3 eV": 3.7, "5 eV": 2.1}, "plasmonic_quality_−ε1/ε2_at_633_nm": 1.7, "colour_CIELAB": {"L*": 93, "a*": -1, "b*": 0, "C*": 1}, "sunlight_absorbed_by_an_opaque_piece_percent": 18, "daylight_through_a_10_nm_film_percent": 25, "width_of_hyperbolic_range_eV": 0.0, "absorption_of_a_small_sphere_in_water_um2_per_um3": {"400 to 700 nm": 11, "700 to 1350 nm": 2.1}, "mean_interband_ε2_from_800_to_2500_nm": 64}, "ground_state": {"method": "r²SCAN", "program": "dft", "energy_above_hull_meV_per_atom": 59, "magnetic_order": "none"}, "notes_on_the_results": {"notes": ["The free electrons' plasma energy is 5.34 eV (5.9 at 33° from c, 5.1 along b and 5.0 at 47° from a). The plasmon is given for light polarised in the direction in which the crystal conducts best. With the transitions between bands, the lowest plasmon lies at 10.23 eV, where that polarisation's ε₁ rises through zero and ε₂, with the free electrons' part, is 0.52.", "For light polarised in the direction in which the crystal conducts best, the ε₂ of the transitions between bands is already over 1 at 0.3 eV, the lowest energy that is looked at, so no onset is given. A clear window, in which it stays under 1 just above the plasmon, is looked for only where the plasmon lies under 5 eV.", "The absorption of a small sphere of it in water has no strong, clear peak between 0.5 and 5 eV, but rises to 248 μm² per μm³ by 5 eV. The sphere's plasmon needs ε₁ near −3.5 and a small ε₂.", "The remaining notes are on the crystal's structure and ground state.", "Another structure of this formula, one from Alexandria in space group C2/m too but with its atoms arranged differently, lies 47 meV per atom below the crystal."]}, "run_times": {"this_property": ["r²SCAN single point with independent-particle optics (11 atoms, 288 k-points, 144 bands, k·p interpolation between the k-points): 81 s on 16 vCPUs (Intel Xeon)."]}}